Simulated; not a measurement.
{"formula": "C4H9NO2", "space_group": "C2/c", "property": "Bader charges", "method": {"name": "r²SCAN+rVV10, with Bader's analysis of the density", "program": "our DFT code", "known_error": "In our tests on over 100 crystals, our DFT code's and VASP's mean charges of an element differed by 0.01 e in the median, and by about 0.3 e at most, in perchlorates, where our DFT code's match a calculation with all the electrons."}, "notes": ["Sites are numbered by element in the order of the structure's list, and are given only where an element's atoms differ by 0.05 e or more.", "A Bader charge is not an oxidation state: in a salt it's usually smaller, and in an alloy it also counts how the atoms share the space.", "Our own script averages the atoms' charges, and gives any maximum of the density on a bond between two like atoms of a non-metal or metalloid to those atoms.", "The remaining notes are on the crystal's structure and ground state.", "In a crystal of molecules, the gap in r²SCAN+rVV10 was typically 35 to 45% narrower than by G₀W₀ in our tests."], "values": {"mean_charges_e": {"C": 0.5, "H": 0.2, "O": -1.29, "N": -1.17}, "charges_of_unlike_sites_e": {"C1": -0.05, "C2": -0.03, "C3": 1.75, "C4": 0.32, "H1": 0.01, "H2": 0.51, "H3": 0.06, "H4": 0.01, "H5": 0.03, "H6": 0.07, "H7": 0.51, "H8": 0.05, "H9": 0.51}, "mean_basin_volumes_Å3": {"C": 7.6, "H": 5.3, "O": 16.7, "N": 12.9}}, "structure": {"cell": {"a": 10.237, "b": 8.937, "c": 11.264, "beta": 93.02}, "sites": [["C", "8f", 0.1404, 0.172, 0.3825], ["C", "8f", 0.144, 0.4645, 0.6306], ["C", "8f", 0.1817, 0.0211, 0.2019], ["C", "8f", 0.2095, 0.0336, 0.3373], ["H", "8f", 0.0361, 0.1699, 0.3562], ["H", "8f", 0.0516, 0.1024, 0.8759], ["H", "8f", 0.1001, 0.3666, 0.67], ["H", "8f", 0.0969, 0.4346, 0.1629], ["H", "8f", 0.1268, 0.4591, 0.5341], ["H", "8f", 0.1504, 0.1761, 0.4793], ["H", "8f", 0.1727, 0.0993, 0.986], ["H", "8f", 0.1844, 0.2715, 0.3461], ["H", "8f", 0.1906, 0.199, 0.8616], ["O", "8f", 0.1153, 0.0878, 0.6637], ["O", "8f", 0.2261, 0.1239, 0.1387], ["N", "8f", 0.1519, 0.101, 0.8942]], "relaxed_in": "r²SCAN+rVV10", "starting_structure": "a measured one from the Crystallography Open Database"}, "ground_state": {"method": "r²SCAN+rVV10", "program": "our DFT code", "energy_above_hull_meV_per_atom": 68, "magnetic_order": "none"}, "notes_on_the_results": {"notes": ["The basins leave out 3% of the cell, where the density is under 0.001 electrons per bohr³."]}, "run_times": {"this_property": ["Our DFT code, r²SCAN+rVV10 single point with Bader charges (64 atoms, 96 k-points): 36 s on 16 vCPUs (Intel Xeon)."]}}